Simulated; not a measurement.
{"formula": "Ir2In2Ga", "space_group": "Immm", "property": "electric field gradients and quadrupole couplings", "method": {"name": "r²SCAN", "program": "dft", "known_error": "These runs use's own PAW data, which differ from the ground state's."}, "notes": ["The gradients are for atoms at rest. Vzz is the tensor's principal value of largest size. A coupling is the size of eQVzz/h, for the isotope's tabulated quadrupole moment Q (Stone, IAEA, INDC(NDS)-0833, 2021).", "Spin–orbit coupling is left out, which can move the gradients at and beside Ir and In. In our tests it moved some heavy elements' by next to nothing, and Bi's in Bi₂Se₃ by over half."], "caution": "Some of these results are doubtful; see the notes after them.", "structure": {"cell": {"a": 3.944, "b": 5.615, "c": 8.069}, "sites": [["Ir", "4g", 0, 0.2655, 0], ["In", "4i", 0, 0, 0.2985], ["Ga", "2b", 0, 0.5, 0.5]], "relaxed_in": "r²SCAN", "starting_structure": "a calculated one from the Alexandria database"}, "values": {"sites": {"Ir": {"Vzz_1e21_V_per_m2": -22.0, "asymmetry": 0.36, "Vzz_axis": "along b (towards a neighbouring Ir)", "isotope": "191Ir", "quadrupole_coupling_size_MHz": 433, "highest_NQR_line_MHz": 221}, "In": {"Vzz_1e21_V_per_m2": -7.78, "asymmetry": 0.57, "isotope": "115In", "quadrupole_coupling_size_MHz": 145, "highest_NQR_line_MHz": 23.5}, "Ga": {"Vzz_1e21_V_per_m2": 20.4, "asymmetry": 0.53, "isotope": "69Ga", "quadrupole_coupling_size_MHz": 84.2, "highest_NQR_line_MHz": 44.0}}}, "ground_state": {"method": "r²SCAN", "program": "dft", "energy_above_hull_meV_per_atom": 0, "magnetic_order": "none"}, "notes_on_the_results": {"notes": ["By Löwdin's projections in the DFT code, Ir's d orbitals hold 8.17 electrons, and dxy + dx²−y² − (dxz + dyz)/2 − dz² is +0.16, with z along the axis of Vzz. These counts move charge from anions to cations, so they compare only between sites with like neighbours, and to about 0.03 electron. A positive imbalance makes Vzz more positive, but uneven p orbitals, which aren't counted, often outweigh it.", "The gradient at Ir is less sure than the known error says.", "At In and Ga, a coarser mesh of k-points may change the gradient by up to a quarter, or by 0.04 × 10²¹ V/m² where it is small."]}, "run_times": {"this_property": ["r²SCAN single point with electric field gradients (5 atoms, 4,608 k-points): 41 s on 4 vCPUs (Intel Xeon).", "r²SCAN single point with electric field gradients on a coarser k-mesh as a check (5 atoms, 2,048 k-points): 52 s on 4 vCPUs (Intel Xeon).", "r²SCAN single point (5 atoms, 1,080 k-points): 21 s on 4 vCPUs (AMD EPYC).", "Together these used 7.6 vCPU-minutes."]}}